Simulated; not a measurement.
{"formula": "Ba2SrZn2", "space_group": "P4/mbm", "property": "Bader charges", "method": {"name": "r²SCAN, with Bader's analysis of the density", "program": "our DFT code", "known_error": "In our tests on over 100 crystals, our DFT code's and VASP's mean charges of an element differed by 0.01 e in the median, and by about 0.3 e at most, in perchlorates, where our DFT code's match a calculation with all the electrons."}, "notes": ["A Bader charge is not an oxidation state: in a salt it's usually smaller, and in an alloy it also counts how the atoms share the space.", "Our own script averages the atoms' charges, and gives any maximum of the density on a bond between two like atoms of a non-metal or metalloid to those atoms.", "Electrons between the atoms, as in an electride, count as an atom's unless the density has a maximum there."], "caution": "The crystal's structure or ground state is in some doubt; see the notes after the results.", "structure": {"cell": {"a": 9.37, "c": 4.423}, "sites": [["Ba", "4g", 0.1518, 0.6518, 0], ["Sr", "2b", 0, 0, 0.5], ["Zn", "4h", 0.3626, 0.8626, 0.5]], "relaxed_in": "r²SCAN", "starting_structure": "a calculated one from the Alexandria database"}, "values": {"mean_charges_e": {"Ba": 0.99, "Sr": 0.79, "Zn": -1.38}, "mean_basin_volumes_Å3": {"Ba": 34.5, "Sr": 36.1, "Zn": 44.5}}, "ground_state": {"method": "r²SCAN", "program": "our DFT code", "energy_above_hull_meV_per_atom": 68, "magnetic_order": "antiferromagnetic"}, "notes_on_the_results": {"notes": ["The remaining notes are on the crystal's structure and ground state.", "Only some starts reach its moments, and DFT often gives such a metal moments that the real one lacks, so this one's may not be real."]}, "run_times": {"this_property": ["Our DFT code, r²SCAN single point with Bader charges (20 atoms, 128 k-points, spin-polarised): 44 s on 16 vCPUs (AMD EPYC)."]}}